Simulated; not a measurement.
{"formula": "LaCu3O4", "space_group": "Pm-3n", "property": "orbital make-up of the electronic states", "method": {"name": "r²SCAN+U (U = 3 eV on Cu), with Löwdin's projections of the states", "program": "our DFT code", "known_error": "In our tests on eleven compounds of Cr to Ni, VASP's U, which acts on other orbitals than our DFT code's, gave the d states 1 to 9 points more of the valence edge, in one made the lowest empty state another band's, and moved the d states' centre up by up to 0.4 eV and the anion's p down by up to 0.6 in the five where those were compared, while another choice of orbitals often changes a share by 10 to 60% of itself."}, "notes": ["Our DFT code projects the states on free atoms' orbitals, made orthogonal by Löwdin's method, and our own script averages over energy, so counts and shares are approximate.", "A shell's centre is the mean energy of the middle 80% of its filled states, over all its element's atoms, and its marks are the means around their 10% and 90% points. Its count includes its share of the bonds, so a formally empty shell has one too.", "What a shell has below the lowest energy that is counted, as in the 2s bands of N, O and F, is left out, so its count can be short.", "Energies are from the Fermi level, and states are counted down to −12 eV. A shell may have gaps between its marks, so its centre is a mean and needn't be a level. Weight in a distant band can pull a mark far out, and the centre too.", "The U lowers the filled states of the shell that it acts on and raises the empty ones, so these figures depend on its size.", "Densities of states are of both spins, and are converged to about 5%, except beside narrow peaks and in dips. Those at the Fermi level are averaged over about 0.1 eV, so beside a steep edge they take in its tail.", "The rest of the states lies in shells that aren't named, such as most elements' outer s, or in no orbital, as between the atoms. Most metals' empty p shells aren't projected on, so their neighbours' counts and shares take in part of that weight.", "The d shell of La is wide enough to take in part of the neighbours' states, so its weight in the filled states and at the Fermi level can be too high.", "The f shell of La is empty in the free atom, so its count is mixed in from other states, and its weight in the filled states and at the Fermi level depends much on the projection.", "The remaining notes are on the crystal's structure and ground state.", "r²SCAN+U can choose the wrong magnetic order, or give one to a crystal that really has none."], "caution": "The crystal's structure or ground state is in some doubt; see the notes after the results.", "values": {"filled_shells": {"La 5d": {"electrons_per_atom": 1.3, "centre_eV": -4.72, "lower_mark_eV": -6.7, "upper_mark_eV": -2.7}, "La 4f": {"electrons_per_atom": 0.3, "centre_eV": -3.28, "lower_mark_eV": -5.9, "upper_mark_eV": -1.8}, "Cu 3d": {"electrons_per_atom": 9.4, "centre_eV": -4.02, "lower_mark_eV": -5.7, "upper_mark_eV": -2.3}, "O 2p": {"electrons_per_atom": 4.9, "centre_eV": -4.03, "lower_mark_eV": -6.3, "upper_mark_eV": -1.8}}, "states_at_the_fermi_level_per_eV_per_atom": 0.22, "mean_states_per_eV_per_atom_in_ranges_from_the_fermi_level": {"−1.5 to 0 eV": 0.22, "−0.3 to 0 eV": 0.17, "0 to 0.3 eV": 0.2, "0 to 1.5 eV": 0.17}, "shares_at_the_fermi_level_percent": {"Cu 3d": 62, "O 2p": 28, "La 4f": 1, "La 5d": 1, "the rest": 8}, "states_at_the_fermi_level_per_eV_per_atom_of_its_element": {"La 5d": 0.01, "La 4f": 0.012, "Cu 3d": 0.37, "O 2p": 0.13}}, "structure": {"cell": {"a": 5.763}, "sites": [["La", "2a", 0, 0, 0], ["Cu", "6c", 0.25, 0, 0.5], ["O", "8e", 0.25, 0.25, 0.25]], "relaxed_in": "r²SCAN+U (U = 3 eV on Cu)", "starting_structure": "a calculated one from the Alexandria database"}, "ground_state": {"method": "r²SCAN+U", "program": "our DFT code", "energy_above_hull_meV_per_atom": 79, "magnetic_order": "ferromagnetic", "kind_of_order_is_decided_in_this_method": false}, "notes_on_the_results": {"notes": ["Within 1.5 eV of the Fermi level the density of states, per eV and atom and averaged over about 0.1 eV, is highest (0.40) at −0.45 eV. It stays above half of that from −0.72 to −0.33 eV. Within 1.5 eV of the Fermi level it is lowest (0.051) at +1.45 eV.", "The remaining notes are on the crystal's structure and ground state.", "The magnetic order is undecided, since the lowest states are too close to rank with confidence.", "The electrons with a U may settle in several states, and this is the lowest that a search found in this cell.", "The crystal comes out as a metal with its U, which suits insulators: a U favours moments, and an order of charges or orbitals that would open a gap can be missed."]}, "run_times": {"this_property": ["Our DFT code, r²SCAN+U single point with density of states (16 atoms, 6×6×6 k-mesh, 12×12×12 k-mesh for the density of states, spin-polarised): 35 s on 16 vCPUs (AMD EPYC)."]}}